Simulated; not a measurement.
{"formula": "Na3FeO3", "space_group": "P2_1/c", "property": "lattice thermal conductivity", "of": {"temperature_K": 600}, "method": {"name": "the phonons' Boltzmann equation with three-phonon, four-phonon and isotope scattering but none by spins, and wave-like tunnelling between branches, on forces from r²SCAN+U", "program": "The DFT code, phono3py 4.13 and FourPhonon 1.3, with our own scripts for the force constants", "known_error": "In our tests near 300 K, some in PBEsol, crystals that were too anharmonic for this method or had imaginary modes came out at 0.3 to 4 times the measured value."}, "notes": ["The forces are those of the antiferromagnetic state that was calculated, at 0 K. Heat that the spins carry is left out, and so is their scattering of phonons. That scattering would lower the lattice's part, above all where the spins are disordered. In our test at 300 K, MnF₂, MnO and MnTe, and NiO and Fe₂O₃ with a U, came out at 0.7 to 1.4 times their measured conductivities, but Cr₂O₃ at 3.4 times.", "An element's sites are numbered in the order in which the structure lists them.", "Wavevectors q are in the reciprocal axes of the conventional cell.", "The remaining notes are on the crystal's structure and ground state.", "In our tests on oxides, the gap in r²SCAN with a U missed measured ones by 0.5 eV on average, and was about as often too wide as too narrow.", "r²SCAN+U can choose the wrong magnetic order, or give one to a crystal that really has none."], "caution": "Some of these results are doubtful; see the notes after them.", "structure": {"cell": {"a": 5.761, "b": 12.558, "c": 6.152, "beta": 121.88}, "sites": [["Na", "4e", 0.035, 0.0155, 0.2794], ["Na", "4e", 0.0559, 0.2209, 0.694], ["Na", "4e", 0.4292, 0.0955, 0.1413], ["Fe", "4e", 0.4166, 0.6642, 0.7427], ["O", "4e", 0.049, 0.6275, 0.5478], ["O", "4e", 0.3209, 0.0625, 0.6974], ["O", "4e", 0.4686, 0.7297, 0.0458]], "relaxed_in": "r²SCAN+U (U = 2.5 eV on Fe)", "starting_structure": "a measured one from the Crystallography Open Database"}, "values": {"conductivity_W_per_m_K": null}, "ground_state": {"method": "r²SCAN+U", "program": "dft", "energy_above_hull_meV_per_atom": 0, "magnetic_order": "antiferromagnetic"}, "notes_on_the_results": {"notes": ["The conductivity isn't settled, since in displacements as large as thermal motion's at 600 K the cubic forces are 30.7% of the harmonic ones, and we trust force constants of the lattice at rest only up to 30%. Its phonons' widths are on average 7.8% of their frequencies. The fitted force constants give no imaginary phonon.", "The solution itself came to 1.76 W/(m K), as a mean over directions. That and the figures below may be far off, and count as no values. In our tests, crystals that were too anharmonic mostly came out at 0.4 to 0.9 times their measured conductivities, but CuI at 4 times. The force constants were fitted to the forces in 36 randomly displaced supercells, with Born charges found by perturbation theory with PBEsol+U, on the crystal as relaxed in that, with a U of 3.5 eV on Fe.", "By direction, the solution came to 1.90 W/(m K) along a, 1.48 along b and 2.10 along c, and its principal values are 1.48, 1.66 and 2.13. The lowest lies along b.", "The heat capacity is 2.92 MJ/(m³ K). In displacements as large as classical thermal motion's, the cubic forces are 31% of the harmonic ones. The strongest bonds set that figure, which says little of a loosely held atom. Over all the modes, most of which carry little heat, the phonons' widths are on average 7.8% of their frequencies. Four-phonon collisions make 19% of the scattering of those that carry the heat.", "Half of the heat is carried by phonons below 60 cm⁻¹, and nine tenths below 195, in a spectrum that reaches 706 and whose widest gap runs from 405 to 569. Half is carried by free paths of over 7.8 nm, in modes that hold 0.58% of the heat capacity. Half is carried by phonons that are faster than 3.0 km/s, and half by those that live longer than 2.1 ps. These medians follow whichever modes still carry the heat, so more scattering can raise them.", "By frequency, in steps of 50 cm⁻¹ from zero, the shares of the heat are 34, 44, 8, 5, 3 and 2%, with 4% above 300. By branch, counted from the lowest at each wavevector, the first 6 carry 21, 29, 15, 6, 8 and 2%, and the other 78 together 20%.", "These are the 8 modes with the largest shares of the heat on this mesh of 189 wavevectors, each with its number of equivalent wavevectors, its frequency, speed and lifetime, and their joint share: branch 2 at q = (1/9, 0, 0), ×2, 27 cm⁻¹, 3.6 km/s, 24 ps, 5.9%; branch 3 at q = (1/9, 0, −1/7), ×2, 52 cm⁻¹, 6.1 km/s, 5.4 ps, 4.1%; branch 2 at q = (1/9, 1/3, −1/7), ×4, 42 cm⁻¹, 3.4 km/s, 5.8 ps, 2.7%; branch 3 at q = (0, 0, 1/7), ×2, 56 cm⁻¹, 5.7 km/s, 4.0 ps, 2.7%; branch 3 at q = (1/9, 0, 0), ×2, 44 cm⁻¹, 5.8 km/s, 3.5 ps, 2.1%; branch 5 at q = (1/9, 1/3, −1/7), ×4, 73 cm⁻¹, 5.2 km/s, 2.0 ps, 2.1%; branch 2 at q = (1/9, 1/3, 0), ×4, 41 cm⁻¹, 3.4 km/s, 4.5 ps, 2.1%; branch 1 at q = (1/9, 1/3, −1/7), ×4, 36 cm⁻¹, 3.0 km/s, 5.6 ps, 2.0%. The modes nearest Γ also stand for the longer waves that the mesh misses, so their shares, and those of the lowest frequencies, depend on the mesh. The four-phonon rates are sampled at random, so the lifetime and share of a mode that is scattered mostly that way can be far off.", "It would be 15% higher without four-phonon scattering, the same with one isotope of each element, and the same by relaxation times, which treat every collision as resisting the flow. Tunnelling between modes gives 44% of it, or 0.77 W/(m K), which is left out of the shares of the heat above. Our own correction for the longest sound waves, which phono3py's mesh samples poorly, gives 10% of the conductivity. In grains of 100 nm, whose walls scatter every phonon, it is 1.63 W/(m K), or 93% as much. That includes 0.77 W/(m K) of tunnelling, which was calculated again with the walls' scattering added to the modes' widths. Of the heat in those grains, tunnelling aside, half is carried below 66 cm⁻¹ and nine tenths below 208, and the lowest three branches carry 60%. With tunnelling, the conductivity within such a grain is 1.74 W/(m K) along a, 1.40 along b and 1.95 along c. Tunnelling isn't calculated again for the mean values without four-phonon scattering and with one isotope of each element, but is held at 0.77 W/(m K).", "By the fitted force constants, the lowest optical mode at Γ is 70 cm⁻¹, with 42% of its kinetic energy on Na (30% on Na2), 34% on Fe and 24% on O (14% on O3); and the lowest mode of the waves that double the cell, at q = (0, 1/2, 0), is 40 cm⁻¹, with 39% of its kinetic energy on Na (14% on Na2 and 13% on Na3), 33% on Fe and 28% on O (10% on O3). Under 40 cm⁻¹ the fit can be off by tens of cm⁻¹, and can hide a weak instability. A mode can be low because its atoms are heavy, so these shares needn't show which atom is held most loosely.", "At 600 K its phonons are strongly damped. Heat then also shifts their frequencies, which is left out, and can change the value by a third or more.", "A separate calculation of its harmonic spectrum, by frozen waves, found no imaginary mode at its own wavevectors."]}, "run_times": {"this_property": ["Drawing of randomly displaced supercells: 5 s on 4 vCPUs (AMD EPYC).", "r²SCAN+U single point, 40 runs (spin-polarised): from 22 s (168 atoms, 2 k-points) to 6.3 min (280 atoms, 4 k-points) on 16 vCPUs, summing to 61 min.", "PBEsol+U single point, 2 runs (56 atoms, spin-polarised): 28 s (48 k-points) and 30 s (12 k-points) on 16 vCPUs (Intel Xeon).", "PBEsol+U relaxation (56 atoms, 12 k-points, spin-polarised, 5 steps): 37 s on 16 vCPUs (Intel Xeon).", "PBEsol+U single point with band energies, 3 runs (56 atoms, 48 k-points, spin-polarised): from 27 s (bands at 21 k-points) to 58 s (bands at 10 k-points) on 16 vCPUs, summing to 2.2 min.", "PBEsol+U DFPT permittivity and Born charges with their ground state (56 atoms, 24 k-points, further k-points of its own for the field's response, spin-polarised): 5.2 min on 16 vCPUs (Intel Xeon).", "phono3py and FourPhonon, phonon Boltzmann transport with three-phonon scattering and randomly sampled four-phonon processes, after a fit of force constants to given forces (28 atoms, 189 three-phonon q-points): 13 min on 16 vCPUs (AMD EPYC).", "Together these used 22 vCPU-hours."]}}